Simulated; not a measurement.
{"formula": "CuV2Te4", "space_group": "Pm", "property": "orbital make-up of the electronic states", "method": {"name": "r²SCAN, with Löwdin's projections of the states", "program": "our DFT code", "known_error": "In our tests on 61 crystals, our DFT code and VASP agreed within 0.05 eV on a centre and 1 point on a share nine times in ten, but another choice of orbitals often changes a share by 10 to 60% of itself, and typically moves a centre by 0.1 eV, or by 0.3 for an early metal's d and 0.7 for a metal's p."}, "notes": ["Our DFT code projects the states on free atoms' orbitals, made orthogonal by Löwdin's method, and our own script averages over energy, so counts and shares are approximate.", "A shell's centre is the mean energy of the middle 80% of its filled states, over all its element's atoms, and its marks are the means around their 10% and 90% points. Its count includes its share of the bonds, so a formally empty shell has one too.", "Energies are from the Fermi level, and states are counted down to −12 eV, or −17 for V 3d, Te 5s and Te 5p. A shell may have gaps between its marks, so its centre is a mean and needn't be a level. Weight in a distant band can pull a mark far out, and the centre too.", "Densities of states are of both spins, and are converged to about 5%, except beside narrow peaks and in dips. Those at the Fermi level are averaged over about 0.1 eV, so beside a steep edge they take in its tail.", "The rest of the states lies in shells that aren't named, such as most elements' outer s, or in no orbital, as between the atoms. Most metals' empty p shells aren't projected on, so their neighbours' counts and shares take in part of that weight.", "These states are calculated without spin–orbit coupling, which would split Te 5p.", "The remaining notes are on the crystal's structure and ground state.", "r²SCAN can give a metal moments that are too large, or that the real one lacks, and can choose the wrong order."], "structure": {"cell": {"a": 6.681, "b": 3.946, "c": 6.986, "beta": 107.71}, "sites": [["Cu", "1a", 0, 0, 0], ["V", "1a", 0.1874, 0, 0.4144], ["V", "1b", 0.6033, 0.5, 0.4051], ["Te", "1a", 0.4046, 0, 0.1471], ["Te", "1a", 0.8798, 0, 0.6191], ["Te", "1b", 0.3907, 0.5, 0.6663], ["Te", "1b", 0.8986, 0.5, 0.1874]], "relaxed_in": "r²SCAN", "starting_structure": "a calculated one, made by putting other elements into a structure from the Materials Project or the Crystallography Open Database and relaxing it with the learned potential PET-OMat"}, "values": {"filled_shells": {"Cu 3d": {"electrons_per_atom": 9.8, "centre_eV": -2.64, "lower_mark_eV": -3.8, "upper_mark_eV": -1.4}, "V 3d": {"electrons_per_atom": 3.8, "centre_eV": -1.44, "lower_mark_eV": -3.9, "upper_mark_eV": -0.3}, "Te 5s": {"electrons_per_atom": 1.8, "centre_eV": -11.14, "lower_mark_eV": -12.0, "upper_mark_eV": -8.4}, "Te 5p": {"electrons_per_atom": 4.5, "centre_eV": -2.75, "lower_mark_eV": -4.8, "upper_mark_eV": -0.9}}, "states_at_the_fermi_level_per_eV_per_atom": 0.44, "mean_states_per_eV_per_atom_in_ranges_from_the_fermi_level": {"−1.5 to 0 eV": 0.92, "−0.3 to 0 eV": 0.54, "0 to 0.3 eV": 0.38, "0 to 1.5 eV": 0.37}, "shares_at_the_fermi_level_percent": {"V 3d": 47, "Te 5p": 42, "Cu 3d": 7, "Te 5s": 1, "the rest": 3}, "states_at_the_fermi_level_per_eV_per_atom_of_its_element": {"Cu 3d": 0.21, "V 3d": 0.72, "Te 5s": 0.008, "Te 5p": 0.32}}, "ground_state": {"method": "r²SCAN", "program": "our DFT code", "energy_above_hull_meV_per_atom": 40, "magnetic_order": "ferromagnetic"}, "notes_on_the_results": {"notes": ["Within 1.5 eV of the Fermi level the density of states, per eV and atom and averaged over about 0.1 eV, is highest (1.23) at the lower end of that range. Within 1.5 eV of the Fermi level it is lowest (0.092) at +0.45 eV."]}, "run_times": {"this_property": ["Our DFT code, r²SCAN single point with density of states (7 atoms, 324 k-points, 1,870-point k-mesh for the density of states, spin-polarised): 2.3 min on 16 vCPUs (AMD EPYC)."]}}